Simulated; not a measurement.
{"formula": "AgFeP2O7", "space_group": "P2_1/c", "property": "relaxed structure and formation energy", "method": {"name": "r²SCAN+U (U = 2.5 eV on Fe)", "program": "dft", "known_error": "On oxides and halides with a U in our tests, it missed measured formation enthalpies by 0.03 eV per atom and volumes by 1% on average. Its competing phases and elements may have used any of our builds. Put on one zero, their energies agreed within 0.13 meV per atom in nine of ten, but about one magnetic run in fifty ended in another state."}, "notes": ["A learned potential took the relaxation's first steps, and DFT finished it. No distortion of lower symmetry was looked for, except any that an order of spins or orbitals brings, so the crystal may be unstable against one.", "The hull is built from a list of measured and predicted phases of these elements, in the same method. Most of those were relaxed by a learned potential and then loosely by DFT, which in a few left the potential's cell as it was.", "The energies of the metals with a U, and of O₂, F₂ and Cl₂, each have a shift that is fitted to measured formation enthalpies.", "A label such as P1 counts that element's sites, in the structure's order.", "The formation energy is relative to fcc Ag, Fe's fitted energy, black P (measured enthalpies usually start from red P or else from white P, which lies higher) and O₂'s fitted energy.", "Our list of phases has no other structure of this formula, so none was compared.", "In our tests on oxides, the gap in r²SCAN with a U missed measured ones by 0.5 eV on average, and was about as often too wide as too narrow.", "r²SCAN+U can choose the wrong magnetic order, or give one to a crystal that really has none."], "values": {"formation_energy_eV_per_atom": -2.059, "energy_above_hull_meV_per_atom": 0, "band_gap_eV": 2.15, "gap_is_direct": true, "least_direct_gap_eV": 2.15, "density_g_per_cm3": 4.26, "volume_Å3_per_atom": 11.96, "magnetic_order": "antiferromagnetic", "kind_of_order_is_decided_in_this_method": true, "net_moment_μB_per_formula_unit": 0.0, "dimensions_of_bonding": 3, "is_polar": false, "nearest_neighbours_Å": {"P–O": 1.5, "Fe–O": 1.95, "Ag–O": 2.37}, "neighbours": {"Ag": "7 O at 2.37 to 2.85 Å [1 more O at 3.04 Å]", "Fe": "6 O at 1.95 to 2.06 Å [FeO₆ octahedron, angles 83 to 96°]", "P1 and P2": "4 O at 1.50 to 1.61 Å", "O1, O3 and O4": "1 P at 1.51 to 1.52 Å, 1 Fe at 1.99 to 2.04 Å (P–O–Fe 128 to 146°) and 1 Ag at 2.46 to 2.74 Å", "O2": "1 P at 1.53 Å, 1 Fe at 2.06 Å (P–O–Fe 129°) and 2 Ag at 2.44 and 2.85 Å", "O5": "1 P at 1.50 Å and 1 Fe at 1.95 Å (P–O–Fe 159°)", "O6": "2 P at 1.60 and 1.61 Å (134° apart) and 1 Ag at 2.76 Å", "O7": "1 P at 1.53 Å, 1 Fe at 2.04 Å (P–O–Fe 131°) and 1 Ag at 2.37 Å"}, "shortest_distances_of_other_pairs_Å": {"Ag–P": 3.05, "Ag–Fe": 3.56, "Ag–Ag": 3.69}, "lowest_mixture_of_other_formulas": [{"formula": "Fe4(P2O7)3", "space_group": "P2_1/c", "share_of_atoms": 0.626, "formation_energy_eV_per_atom": -2.243, "structure_is_from": "the Materials Project"}, {"formula": "Ag3PO4", "space_group": "C2/c", "share_of_atoms": 0.242, "formation_energy_eV_per_atom": -1.308, "structure_is_by_analogy": true}, {"formula": "FeP3O9", "space_group": "Cc", "share_of_atoms": 0.131, "formation_energy_eV_per_atom": -2.302, "structure_is_from": "the Materials Project"}], "energy_above_that_mixture_meV_per_atom": -36}, "measured": ["Measured at an unlisted temperature: a = 7.334 Å, b = 7.973 Å, c = 9.566 Å and β = 111.82° (Terebilenko et al., Journal of Solid State Chemistry, 2010; COD 1563581). The relaxed volume is 1.3% larger. In the measured cell, the relaxed fractional coordinates put every atom within 0.06 Å of its measured place.", "Measured: volume 11.80 Å³/atom (293 K, diffraction)."], "structure": {"cell": {"a": 7.362, "b": 8.016, "c": 9.606, "beta": 111.85}, "sites": [["Ag", "4e", 0.2009, 0.0259, 0.1841], ["Fe", "4e", 0.2405, 0.008, 0.7478], ["P", "4e", 0.1754, 0.7079, 0.9521], ["P", "4e", 0.4235, 0.2465, 0.0428], ["O", "4e", 0.0366, 0.5843, 0.8456], ["O", "4e", 0.141, 0.6114, 0.3962], ["O", "4e", 0.1879, 0.6973, 0.113], ["O", "4e", 0.311, 0.2094, 0.8785], ["O", "4e", 0.3133, 0.1336, 0.6028], ["O", "4e", 0.3821, 0.6536, 0.9446], ["O", "4e", 0.4887, 0.0892, 0.1393]], "relaxed_in": "r²SCAN+U (U = 2.5 eV on Fe)", "before_relaxation": {"source": "a measured one from the Crystallography Open Database", "space_group": "P2_1/c", "cell": {"a": 7.334, "b": 7.973, "c": 9.566, "beta": 111.82}, "sites": [["Ag", "4e", 0.2061, 0.0261, 0.1901], ["Fe", "4e", 0.2396, 0.0085, 0.7494], ["P", "4e", 0.1742, 0.7088, 0.9537], ["P", "4e", 0.4256, 0.2466, 0.0442], ["O", "4e", 0.0341, 0.5853, 0.8472], ["O", "4e", 0.14, 0.6101, 0.3977], ["O", "4e", 0.1868, 0.697, 0.1146], ["O", "4e", 0.3088, 0.2094, 0.8806], ["O", "4e", 0.3178, 0.134, 0.6073], ["O", "4e", 0.3814, 0.6532, 0.9461], ["O", "4e", 0.4924, 0.088, 0.1397]]}}, "notes_on_the_results": {"notes": ["Through its 7 O, Ag shares edges with 1 Ag, 1 Fe and 2 P, and corners with 4 Fe and 4 P. Through its 6 O, Fe shares an edge with 1 Ag, and corners with 4 Ag and 6 P. Through its 4 O, P1 shares edges with 2 Ag, and corners with 1 Ag, 3 Fe and 1 P (P–O–P 134°). Through its 4 O, P2 shares corners with 3 Ag, 3 Fe and 1 P (P–O–P 134°).", "The Ag₃PO₄ in the mixture lies 12 meV per atom below a measured form, which is in space group P-43n (COD 1007043).", "The relaxed crystal is itself among the listed phases, one from the Materials Project, and the Materials Project or the COD lists a sample in its space group.", "Occupations of the d shells' natural orbitals, out of 1 for each spin, with U = 2.5 eV on Fe: Fe, majority 1.00, 0.99 × 4 and minority 0.22, 0.21, 0.09, 0.08, 0.07.", "The band gap is direct, at the zone-boundary point k = (0, 0.5, 0). The conduction bands are as low at the zone-boundary point k = (0, 0.5, 0.5), to within 0.01 eV. Here k is in the reciprocal axes of the conventional cell."]}, "run_times": {"relaxation_and_ground_state": ["The learned potential PET-OMat, first guess at the structure, which DFT may not use (44 atoms): 13 s on 4 vCPUs (AMD EPYC).", "r²SCAN+U single point, 21 runs: from 10 s (44 atoms, 3×3×3 k-mesh, spin-polarised, light settings) to 89 s (44 atoms, 72 k-points, spin-polarised) on 16 vCPUs, summing to 9.9 min.", "r²SCAN+U relaxation (44 atoms, 24 k-points, spin-polarised, 7 steps): 36 s on 16 vCPUs (AMD EPYC).", "r²SCAN+U single point with band energies, 3 runs (44 atoms, 72 k-points, spin-polarised): from 65 s (bands at 22 k-points) to 2.6 min (bands at 130 k-points) on 16 vCPUs, summing to 5.8 min.", "Together these used 4.4 vCPU-hours."]}}